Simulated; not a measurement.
{"formula": "TiAg", "space_group": "P4/nmm", "property": "relaxed structure and ground state", "method": {"name": "rVV10", "program": "VASP 6.6.1", "in_general": "The crystal is relaxed with density functional theory in VASP, a plane-wave PAW code, using rVV10, a nonlocal van der Waals functional, with spin. DFT starts from a learned potential's guess (PET-MAD or PET-OMat) where that lies near the starting structure, and from the starting structure too where the guess goes far. A few collinear magnetic orders are tried wherever a moment survives, and the relaxation keeps the starting symmetry unless such an order lowers it. All this is at 0 K, for perfectly ordered crystals, without zero-point energy, spin–orbit coupling or a Hubbard U. VASP gives the energies, forces and stresses, and our own optimiser moves the atoms and the cell, with the stress corrected for the finite cutoff."}, "values": {"volume_Å3_per_atom": 17.66, "density_g_per_cm3": 7.32, "formation_energy_eV_per_atom": -0.063, "band_gap_eV": 0.0, "magnetic_order": "none"}, "structure": {"origin_choice": 2, "cell": {"a": 2.928, "c": 8.241}, "sites": [["Ti", "2c", 0.25, 0.25, 0.1146], ["Ag", "2c", 0.25, 0.25, 0.6299]], "relaxed_in": "rVV10", "starting_structure": "a calculated one from the Materials Project", "before_relaxation": {"space_group": "P4/nmm", "origin_choice": 2, "cell": {"a": 2.904, "c": 8.133}, "sites": [["Ti", "2c", 0.25, 0.25, 0.1165], ["Ag", "2c", 0.25, 0.25, 0.6267]]}}, "notes_on_the_results": {"notes": ["Relaxed TiAg: space group P4/nmm, 4 atoms in the primitive cell, 17.66 Å³ per atom, 7.32 g/cm³", "Neighbours: Ti has 8 Ti (4 at 2.80 and 4 at 2.93 Å) and 4 Ag at 2.95 Å [cuboctahedron]. Ag has 8 Ag (4 at 2.93 and 4 at 2.98 Å) and 4 Ti at 2.95 Å [cuboctahedron].", "Formation energy: −0.063 eV per atom, from hcp Ti (space group P6_3/mmc) and fcc Ag (space group Fm-3m).", "Magnetism: no moments. No lower state came from starting with parallel spins.", "Band gap (rVV10): none, so it is a metal. The density of states at the Fermi level, averaged over about 0.1 eV, is 0.44 per eV per atom."]}, "run_times": {"this_calculation": ["VASP, rVV10 single point, 3 runs (4 atoms, light settings): from 21 s (72 k-points, spin-polarised) to 94 s (324 k-points) on 16 vCPUs, summing to 2.7 min.", "The learned potential PET-OMat, finite-difference Hessian to precondition DFT's relaxation, 2 runs (4 atoms): 9 s each on 4 vCPUs (AMD EPYC).", "VASP, rVV10 relaxation, 2 runs (4 atoms): 3.7 min (256 k-points, 5 steps) and 6.7 min (1,568 k-points, 4 steps) on 16 vCPUs (AMD EPYC).", "VASP, rVV10 single point with band energies (4 atoms, 588 k-points, bands at 164 k-points): 62 s on 16 vCPUs (AMD EPYC).", "Together these used 3.8 vCPU-hours."]}}